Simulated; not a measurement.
{"formula": "Ag2SnSe3", "space_group": "Imm2", "property": "point defect", "of": {"defect": "Ag on Sn's site"}, "method": {"name": "r²SCAN+rVV10 supercell at one k-point, searched from several starting structures in PBEsol, corrected for its size, and set against HSE06's band edges", "program": "VASP 6.6.1, with our DFT code for the band edges and the permittivity, and pydefect 0.10.1 for the correction", "known_error": "This sort of defect wasn't checked systematically, but donors' levels deeper than 0.1 eV were 0.4 eV from measured ones on average, and anion vacancies' 0.6 eV; formation energies were 0.5 eV off for Schottky and Frenkel pairs, nearly all in halides, and a like calculation of neutral oxygen vacancies was 0.8 eV off; those tests had no host whose gap r²SCAN closes."}, "notes": ["Charges from +3 to −3 were calculated, in a supercell of 48 atoms whose images lie 10.4 Å apart. There, at one mean-value k-point, away from Γ, VASP relaxed 23 defect structures with PBEsol, and then, with r²SCAN+rVV10, the best at each charge that the defect held. A relaxation stops, often at its first step in the second functional, once it is predicted to gain under 4 meV more in the first or 8 meV in the second, and that gain is counted. One that runs out of steps may have up to 50 meV left. The size correction (after Kumagai and Oba) uses a static permittivity of 10.0 to 13.0 by axis, from our DFT code's perturbation theory with r²SCAN. That functional gives this crystal next to no gap, so the permittivity is a rough one, from a coarse k-mesh that avoids the points of high symmetry, and with the response to a field in HSE06.", "Where Ag has a partly filled d or f shell, its levels are less sure, since r²SCAN misplaces such a shell.", "The values leave out spin–orbit coupling.", "The remaining notes are on the crystal's structure and ground state.", "r²SCAN+rVV10 puts Cu's and Ag's filled d levels too high, so such a compound's gap is typically 0.6 to 1.1 eV too narrow, and can close."], "caution": "Some of these results are doubtful; see the notes after them.", "values": {"host_band_gap_eV": 0.11, "stable_charges": [0], "transition_levels": [], "formation_energy_with_fermi_level_at_valence_band_top_eV": {"+1": 2.08, "0": 1.51, "-1": 1.92, "-2": 2.05}, "formation_energy_with_fermi_level_in_mid_gap_eV": 1.51, "growth_for_these_energies": {"favours_the_defect": "most", "chemical_potentials_from_elements_at_0_K_eV": {"Ag": -0.17, "Sn": -1.24}, "in_equilibrium_with": ["the phases into which the crystal would decompose, in its place", "solid Ag₈SnSe₆ from the Materials Project", "solid AgSe₂ (structure by analogy)"]}, "opposite_growth": {"chemical_potentials_from_elements_at_0_K_eV": {"Ag": -0.1, "Sn": -0.95}, "in_equilibrium_with": ["the phases into which the crystal would decompose, in its place", "solid AgSnSe₂ from the Materials Project"], "adds_to_formation_energy_eV": 0.22}, "unpaired_electrons": {"0": 1}}, "structure": {"cell": {"a": 4.216, "b": 12.638, "c": 6.156}, "sites": [["Ag", "4d", 0, 0.3357, 0], ["Sn", "2a", 0, 0, 0.0338], ["Se", "2b", 0, 0.5, 0.2707], ["Se", "4d", 0, 0.1679, 0.2512]], "relaxed_in": "r²SCAN+rVV10", "starting_structure": "a calculated one from the Open Quantum Materials Database"}, "ground_state": {"method": "r²SCAN+rVV10", "program": "our DFT code", "energy_above_hull_meV_per_atom": 34, "magnetic_order": "none"}, "notes_on_the_results": {"notes": ["Aligned by the mean electrostatic potential, HSE06's valence-band top lies 0.35 eV below r²SCAN+rVV10's, and its conduction-band bottom 0.19 eV below r²SCAN+rVV10's, whose bands overlap by 0.05 eV with the supercell's settings. Since its bands meet or nearly do, r²SCAN+rVV10's edges needn't be the same states as HSE06's, so whatever rests on them is rough. Unless it is said below, a deep level stays put while those edges move, so its depth changes by that edge's shift.", "The defect is neutral at every Fermi level, with no level in the gap. No negative state was found to be stable in the gap (though the crossing (0/−1) lies only 0.30 eV inside the conduction band).", "At a charge of 0, with one unpaired electron and 42% of the atoms' spin on two Se and one Ag, it has 4 Se at 2.56 to 2.71 Å, where Sn had 4 Se at 2.51 to 2.66 Å, and lies 0.8 Å off the site, and 2 Se atoms have moved 1.0 Å off their sites.", "These energies put the crystal 34 meV per atom above its competing phases of other formulas, so it is taken as level with them, which narrows the chemical potentials' range or fixes them.", "These numbers aren't settled, and are only for information. With the Fermi level at the valence-band top, the formation energy came out at 2.40 eV at a charge of +2.", "With the Fermi level at the valence-band top, the formation energy is 3.15 eV at a charge of +3 and 2.97 eV at −3. By these runs those charges are never stable, and in a larger cell the defect may not keep them.", "At a charge of +1, where it isn't stable, the last carriers may be the band's own, which only so small a cell holds near the defect. Only the nearest neighbours are listed, so longer bonds may be left out.", "The remaining notes are on the crystal's structure and ground state.", "Another structure of this formula, one built by analogy in space group Cc, lies 16 meV per atom below the crystal."]}, "run_times": {"this_property": ["Our DFT code, r²SCAN single point, 2 runs (6 atoms): 8 s (72 k-points) and 24 s (540 k-points) on 4 vCPUs (AMD EPYC).", "Our DFT code, r²SCAN single point with band energies, 2 runs (6 atoms, 320 k-points): 13 s (bands at 210 k-points) and 27 s (bands at 711 k-points) on 16 vCPUs (AMD EPYC).", "Our DFT code, r²SCAN single point with band energies, 3 runs (6 atoms): from 12 s (135 k-points, bands at 4 k-points) to 23 s (320 k-points, bands at 36 k-points) on 4 vCPUs (AMD EPYC), summing to 56 s.", "Our DFT code, HSE06 single point with band energies, 3 runs (6 atoms, 135 k-points): from 2.1 min (bands at 5 k-points) to 2.4 min (bands at 7 k-points) on 16 vCPUs (AMD EPYC), summing to 6.8 min.", "Our DFT code, HSE06 single point (6 atoms, 135 k-points): 65 s on 16 vCPUs (AMD EPYC).", "Our DFT code, r²SCAN DFPT permittivity and Born charges with their ground state, stopped by an error (6 atoms, 48 k-points): 80 s on 16 vCPUs (AMD EPYC).", "Our DFT code, HSE06 DFPT permittivity and Born charges with their ground state (6 atoms, 48 k-points): 24 min on 16 vCPUs (AMD EPYC).", "Our DFT code, r²SCAN DFPT Γ-point phonons with their ground state (6 atoms, 48 k-points): 8.5 min on 4 vCPUs (AMD EPYC).", "pydefect, finite-size charge corrections, 27 runs: 2 to 3 s each on 4 vCPUs, summing to 62 s.", "Its runs, timed or not, include those on the perfect crystal, and any on an element, but not those behind its hull of competing phases."]}}